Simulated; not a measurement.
{"material": "amorphous SiO₂/largely crystalline HfO₂ with an oxide layer of 75% Tb and 25% Sc", "family": "dipole layers between amorphous silica and largely crystalline hafnia", "design": {"dopant": "Sc", "codopant": "Tb", "share": 75}, "added_cations_1e14_per_cm2": {"Sc": 1.81, "Tb": 5.44}, "method": "Learned potentials made this structure. NEP89 quenched the two films, and PET-MAD relaxed them, and then, with every mass set to 25 u, melted the middle of the stack at 5000 K, held it at 3200 K for 4.5 ps, cooled it to 1400 K in 9 ps and then to 100 K, and relaxed it. r²SCAN in our DFT code at 500 eV (PAW, Γ point, dipole correction) then relaxed it for up to 12 steps, towards 0.12 eV/Å. Atoms tagged 0 stayed where the potentials put them, and those tagged 2 moved as one body. The undoped stacks' and crystalline oxides' values were calculated beforehand in our DFT code, with the same PAW files. A threshold shift is the vacuum step of a blank, which is the same stack with a layer of HfO₂, less this stack's. The learned potential is poor for open 4f shells, so it melted Y in place of Tb, and only the DFT relaxation tells the two apart. There Tb is trivalent, with its 4f electrons held in the core, so their levels are left out of the gap.", "check_against_measurements": "This method missed its check: for six elements, differences between mean shifts were 0.32 V off, where 0.25 was allowed and predicting no change gives 0.44. That supports a large change's direction, and not its size. The other quantities are unchecked. Measured with Sc alone, in other stacks: −0.05 V for a whole film of its oxide, with fixed charge taken out (Adachi et al., ECS Transactions 11(4), 157, 2007). No measured shift was compared for Tb.", "limits": "There is no silicon channel, gate metal or fixed charge, and the layer was put at the interface by hand. The potentials have no explicit long-range electrostatics. PET-MAD's energies favour large dipoles more than r²SCAN's do, so it probably exaggerates differences between layers. The slab's free faces can set its gap. The melt's height is fixed by an assumed volume for each oxide, which the added thickness mostly repeats.", "note": "This is one small glass. Its step scatters from glass to glass by 0.6 to 1.2 V, depending on the layer, so only the mean of many is a prediction. A state's shares are as our DFT code divides it among the atoms, and another division would give other shares.", "caution": "Some of these results are doubtful; see the notes after them.", "zero_of_the_shifts": "The blank only adds HfO₂ to HfO₂, which should shift nothing, yet its vacuum step lies 0.26 ± 0.05 V from that of the stack with no layer, for an unknown cause. So the zero of these shifts is unsure by about that much, and those from the blank were mostly more negative than the measured ones. This layer's mean shift is negative from the blank and positive from the stack with no layer, so the calculation doesn't show which way it moves a threshold.", "threshold_shift_of_all_cells_V": {"mean": -0.254, "standard_error": 0.078, "cells": 127, "mean_from_the_stack_with_no_layer": 0.014}, "r2SCAN": {"vacuum_step_hafnia_less_silica_eV": -1.448, "slab_gap_eV": 3.752, "highest_filled_state_shares": {"O": 0.95, "Si": 0.01, "Hf": 0.02, "Tb": 0.02, "Sc": 0.01}, "lowest_empty_state_shares": {"O": 0.39, "Si": 0.0, "Hf": 0.54, "Tb": 0.01, "Sc": 0.06}, "threshold_shift_V": -0.227, "largest_force_left_eV_per_angstrom": 0.305, "dopants": {"Sc": {"effective_coordination_number": 5.56, "oxygen_bond_angstrom": 2.148, "share_of_its_oxygens_on_Si": 0.5, "share_of_its_oxygens_on_Hf": 0.7}, "Tb": {"effective_coordination_number": 5.61, "oxygen_bond_angstrom": 2.289, "share_of_its_oxygens_on_Si": 0.52, "share_of_its_oxygens_on_Hf": 0.52}}, "Si_O_Si_bridges": 39, "oxygens_on_one_Si": 18, "O_O_bonds": 0}, "structure_from_the_learned_potentials": {"cell_angstrom": [10.5, 10.5, 29.0], "elements": "O O O Si O O O Si Si Si O O O O Si O O O O O O O O O O Si Si O O O Si Si O Si O O Si O O O Si Si Si O Si O O Si O O O O O O O O Si O Si O O Si Si O Si O Si Si O Si O O O Hf O O Hf O O Hf O O O Hf O O Hf Hf Hf O O Hf Hf O O O Hf Hf O O O O O O O Hf O Hf Hf Hf O O O O O O O Hf O O Hf O O Hf O Hf O O O Hf Hf O Hf O O O O O O O O Hf Hf O O O O Tb Tb O O Sc Tb O Tb O O O Tb Tb O O O Sc", "tags": "10011101101011011000001010011010111000100000101001110010001011000011011122122111111212222111221121222212211112121222111122112111111121211222212111111111111111111111", "positions_angstrom": [[7.014, 10.117, 12.469], [8.244, 7.063, 5.103], [1.873, 1.411, 6.922], [4.224, 7.693, 12.22], [1.586, 7.838, 15.78], [2.267, 6.292, 10.097], [1.326, 9.439, 7.191], [7.841, 6.288, 11.02], [9.665, 2.522, 9.55], [7.905, 9.722, 8.398], [7.652, 0.924, 16.861], [9.821, 8.393, 6.381], [7.636, 7.859, 11.29], [0.652, 4.566, 11.842], [4.308, 3.884, 6.311], [2.157, 0.372, 12.077], [4.939, 3.914, 10.386], [9.495, 9.501, 8.728], [7.973, 9.884, 5.187], [5.726, 4.216, 5.588], [7.394, 2.097, 5.455], [3.8, 10.243, 7.416], [8.691, 0.278, 14.281], [7.485, 3.846, 7.504], [7.678, 5.994, 9.416], [7.238, 3.66, 5.891], [0.405, 1.994, 6.671], [0.363, 2.318, 10.736], [6.693, 5.4, 11.742], [1.698, 5.361, 7.658], [6.164, 1.313, 16.321], [2.68, 9.256, 8.039], [2.402, 3.677, 9.876], [1.902, 9.554, 11.191], [8.524, 1.649, 10.224], [7.784, 0.582, 7.517], [1.443, 4.853, 6.127], [3.001, 4.612, 5.617], [4.216, 6.049, 12.0], [8.394, 4.509, 5.113], [8.338, 4.94, 8.362], [3.43, 1.327, 7.311], [1.965, 6.646, 8.597], [0.536, 7.417, 8.654], [6.68, 9.121, 11.165], [4.382, 4.26, 7.915], [9.304, 4.104, 9.383], [0.031, 8.687, 7.784], [7.431, 8.528, 7.359], [2.409, 9.658, 9.626], [6.163, 0.875, 14.712], [8.028, 3.091, 13.08], [0.649, 3.451, 6.034], [0.347, 5.81, 5.324], [6.987, 9.803, 9.734], [4.195, 2.248, 6.224], [9.213, 5.822, 5.639], [9.158, 5.789, 7.266], [5.217, 4.753, 11.729], [9.852, 1.128, 5.791], [10.146, 5.954, 15.272], [1.543, 3.407, 11.211], [8.248, 0.815, 5.963], [3.086, 7.684, 7.978], [8.273, 8.459, 5.944], [10.147, 2.132, 8.067], [1.233, 6.357, 15.251], [3.88, 3.456, 9.251], [3.798, 1.894, 8.784], [7.19, 10.189, 14.148], [0.422, 8.97, 11.353], [2.744, 8.285, 11.952], [9.197, 1.009, 21.622], [5.273, 9.846, 22.322], [5.522, 2.651, 19.612], [4.0, 2.703, 23.52], [5.472, 6.166, 22.01], [1.392, 9.872, 20.168], [9.574, 7.901, 21.331], [5.964, 4.099, 18.337], [0.204, 2.171, 19.907], [0.155, 3.04, 17.312], [1.497, 4.477, 18.87], [2.893, 7.729, 23.266], [9.508, 9.461, 19.375], [1.105, 4.379, 21.827], [5.366, 2.633, 21.98], [7.827, 0.966, 23.158], [0.435, 6.375, 21.81], [4.845, 5.319, 15.006], [9.2, 6.045, 11.834], [5.438, 7.53, 18.435], [2.653, 4.382, 23.129], [3.454, 9.684, 23.715], [9.057, 3.797, 21.257], [7.245, 7.054, 20.887], [0.034, 2.577, 22.087], [0.856, 0.654, 18.662], [6.072, 8.115, 22.811], [6.921, 5.954, 23.507], [3.859, 4.286, 21.484], [6.387, 4.352, 21.603], [2.482, 1.784, 18.274], [8.787, 9.487, 23.12], [1.198, 8.324, 22.357], [5.79, 7.041, 15.166], [2.511, 9.681, 18.059], [2.99, 9.13, 16.242], [9.961, 3.991, 19.279], [8.048, 7.588, 22.681], [4.77, 8.146, 16.577], [9.196, 2.636, 23.639], [2.613, 0.042, 14.998], [1.522, 2.712, 23.692], [1.623, 6.138, 23.571], [1.177, 0.72, 22.151], [5.303, 5.762, 19.621], [8.726, 7.557, 19.496], [5.164, 8.574, 11.229], [3.946, 4.213, 17.97], [10.284, 9.816, 21.558], [3.926, 7.756, 21.608], [10.374, 0.213, 17.003], [2.068, 1.485, 13.74], [6.21, 0.023, 23.897], [3.168, 5.247, 19.608], [7.125, 8.539, 18.514], [3.372, 7.062, 18.547], [9.938, 5.915, 19.908], [2.751, 8.433, 19.891], [8.445, 5.584, 16.501], [7.425, 5.878, 14.697], [7.959, 4.28, 23.005], [1.729, 6.095, 13.709], [6.49, 0.905, 21.593], [1.992, 6.627, 20.516], [6.443, 6.11, 17.167], [6.72, 2.719, 23.488], [9.351, 6.012, 23.017], [3.876, 0.907, 21.644], [4.078, 5.994, 23.529], [2.153, 3.488, 17.113], [2.752, 1.102, 23.29], [6.03, 2.971, 16.445], [9.144, 7.215, 17.494], [8.154, 4.364, 18.254], [4.663, 9.197, 19.705], [8.592, 9.413, 17.071], [9.06, 1.342, 12.271], [2.732, 2.874, 15.174], [2.096, 5.23, 16.026], [6.574, 3.906, 14.458], [4.305, 0.847, 19.064], [5.074, 3.81, 13.034], [9.475, 1.875, 15.798], [5.001, 0.543, 17.097], [7.125, 8.843, 15.062], [4.71, 7.932, 13.74], [0.893, 6.802, 11.61], [9.571, 4.567, 13.444], [0.168, 2.107, 13.848], [8.53, 3.801, 15.516], [2.549, 3.048, 12.465], [3.251, 4.552, 14.095]]}, "structure_after_r2SCAN": {"cell_angstrom": [10.5, 10.5, 29.0], "elements": "O O O Si O O O Si Si Si O O O O Si O O O O O O O O O O Si Si O O O Si Si O Si O O Si O O O Si Si Si O Si O O Si O O O O O O O O Si O Si O O Si Si O Si O Si Si O Si O O O Hf O O Hf O O Hf O O O Hf O O Hf Hf Hf O O Hf Hf O O O Hf Hf O O O O O O O Hf O Hf Hf Hf O O O O O O O Hf O O Hf O O Hf O Hf O O O Hf Hf O Hf O O O O O O O O Hf Hf O O O O Tb Tb O O Sc Tb O Tb O O O Tb Tb O O O Sc", "tags": "10011101101011011000001010011010111000100000101001110010001011000011011122122111111212222111221121222212211112121222111122112111111121211222212111111111111111111111", "positions_angstrom": [[7.202, 10.088, 12.313], [8.244, 7.063, 5.103], [1.873, 1.411, 6.922], [4.228, 7.703, 12.262], [1.7, 7.629, 15.569], [2.276, 6.3, 10.1], [1.326, 9.439, 7.191], [7.849, 6.294, 10.882], [9.678, 2.49, 9.554], [7.905, 9.722, 8.398], [7.94, 0.71, 16.637], [9.821, 8.393, 6.381], [7.328, 7.741, 11.286], [0.634, 4.6, 11.77], [4.308, 3.884, 6.311], [2.767, 0.436, 11.864], [5.028, 3.913, 10.307], [9.495, 9.501, 8.728], [7.973, 9.884, 5.187], [5.726, 4.216, 5.588], [7.394, 2.097, 5.455], [3.8, 10.243, 7.416], [8.921, -0.097, 14.184], [7.485, 3.846, 7.504], [7.616, 6.042, 9.302], [7.238, 3.66, 5.891], [0.405, 1.994, 6.671], [0.438, 2.326, 10.691], [7.01, 5.116, 11.652], [1.698, 5.361, 7.658], [6.439, 1.089, 16.175], [2.68, 9.256, 8.039], [2.445, 3.73, 9.86], [2.08, 9.665, 11.193], [8.658, 1.472, 10.202], [7.784, 0.582, 7.517], [1.443, 4.853, 6.127], [3.001, 4.612, 5.617], [4.581, 6.128, 11.867], [8.394, 4.509, 5.113], [8.338, 4.94, 8.362], [3.43, 1.327, 7.311], [1.965, 6.646, 8.597], [0.536, 7.417, 8.654], [6.597, 9.142, 11.118], [4.382, 4.26, 7.915], [9.225, 4.067, 9.434], [0.031, 8.687, 7.784], [7.431, 8.528, 7.359], [2.39, 9.622, 9.6], [6.406, 0.766, 14.535], [8.227, 2.65, 13.041], [0.649, 3.451, 6.034], [0.347, 5.81, 5.324], [6.932, 9.755, 9.681], [4.195, 2.248, 6.224], [9.213, 5.822, 5.639], [9.158, 5.789, 7.266], [5.423, 4.706, 11.639], [9.852, 1.128, 5.791], [10.302, 5.792, 14.785], [1.575, 3.442, 11.187], [8.248, 0.815, 5.963], [3.086, 7.684, 7.978], [8.273, 8.459, 5.944], [10.147, 2.132, 8.067], [1.388, 6.171, 14.948], [3.908, 3.453, 9.241], [3.798, 1.894, 8.784], [7.363, 10.042, 13.956], [0.513, 9.451, 11.543], [2.731, 8.265, 11.917], [9.488, 0.764, 21.262], [5.565, 9.6, 21.962], [5.775, 2.4, 19.33], [4.291, 2.458, 23.16], [5.764, 5.921, 21.65], [1.781, 9.676, 19.858], [9.861, 7.66, 20.981], [6.239, 3.873, 18.121], [0.465, 1.914, 19.535], [0.341, 2.953, 16.975], [1.77, 4.226, 18.61], [3.184, 7.483, 22.906], [9.946, 9.276, 19.064], [1.396, 4.134, 21.467], [5.658, 2.387, 21.62], [8.118, 0.721, 22.798], [0.727, 6.13, 21.45], [5.011, 5.128, 14.896], [9.291, 6.264, 11.548], [5.812, 7.369, 18.243], [2.944, 4.136, 22.769], [3.745, 9.438, 23.355], [9.345, 3.557, 20.907], [7.525, 6.882, 20.471], [0.326, 2.332, 21.727], [1.071, 0.323, 18.33], [6.364, 7.869, 22.452], [7.213, 5.708, 23.147], [4.151, 4.041, 21.124], [6.679, 4.106, 21.243], [2.658, 1.512, 17.902], [9.078, 9.242, 22.76], [1.49, 8.078, 21.997], [5.97, 6.81, 14.996], [2.781, 9.368, 17.688], [3.281, 8.788, 15.858], [10.227, 3.752, 18.929], [8.339, 7.342, 22.321], [5.1, 7.972, 16.438], [9.487, 2.39, 23.279], [2.943, -0.194, 14.752], [1.813, 2.466, 23.332], [1.915, 5.892, 23.211], [1.468, 0.475, 21.791], [5.604, 5.521, 19.347], [9.075, 7.387, 19.112], [5.059, 8.793, 11.376], [4.206, 3.964, 17.692], [10.576, 9.571, 21.198], [4.218, 7.511, 21.248], [10.633, 0.021, 16.627], [2.438, 1.338, 13.611], [6.502, -0.222, 23.538], [3.451, 5.029, 19.288], [7.518, 8.358, 18.111], [3.742, 6.798, 18.239], [10.211, 5.693, 19.535], [3.055, 8.191, 19.51], [8.664, 5.402, 16.205], [7.594, 5.69, 14.389], [8.25, 4.034, 22.645], [2.102, 6.061, 13.472], [6.782, 0.659, 21.233], [2.246, 6.423, 20.14], [6.738, 5.948, 16.884], [7.012, 2.473, 23.128], [9.643, 5.767, 22.657], [4.168, 0.661, 21.284], [4.369, 5.749, 23.169], [2.381, 3.26, 16.869], [3.044, 0.857, 22.93], [6.275, 2.738, 16.267], [9.492, 7.012, 17.116], [8.381, 4.182, 17.966], [4.983, 8.992, 19.43], [8.922, 9.171, 16.515], [9.521, 0.802, 12.085], [3.119, 2.675, 15.005], [2.171, 4.984, 15.728], [6.725, 3.494, 14.31], [4.453, 0.631, 18.804], [5.223, 3.711, 12.884], [9.697, 1.733, 15.471], [5.285, 0.295, 16.898], [7.204, 8.638, 14.74], [4.545, 7.828, 13.845], [0.951, 6.833, 11.636], [9.298, 4.537, 13.055], [0.509, 1.606, 13.665], [8.666, 3.647, 15.264], [2.589, 3.105, 12.413], [3.411, 4.422, 13.963]]}, "notes_on_the_results": {"known_limit": "Where our DFT code holds a lanthanide's 4f shell in the core, it uses pslibrary's PAW files with an added f projector. That projector was set by agreement with VASP, so a repeat in VASP isn't wholly independent. "}, "run_times": ["melt and quench of 2 cells with the learned potential PET-MAD, 64 runs (164 atoms): 1,965 to 4,419 s each on 4 vCPUs (AMD EPYC, Intel Xeon).", "r²SCAN relaxation in our DFT code, 128 runs (164 atoms): 109 to 863 s each on 16 vCPUs (AMD EPYC, Intel Xeon).", "HSE06 single point in our DFT code, 4 runs (164 atoms): 542 to 845 s each on 16 vCPUs (AMD EPYC, Intel Xeon)."]}